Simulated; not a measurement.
{"formula": "Zn2AlO2N", "space_group": "Cmc2_1", "property": "point defect", "of": {"defect": "Li on Zn's site"}, "method": {"name": "DD-RSH-CAM supercell at one k-point, with the atoms held where r²SCAN left them after a search in PBEsol, and corrected for its size", "program": "VASP 6.6.1, with our DFT code for the band gap and the permittivities, and pydefect 0.10.1 for the correction", "known_error": "Four deep acceptors' levels were 0.4 to 1.2 eV deeper than measured."}, "notes": ["Charges from +1 to −1 were calculated, in a supercell of 72 atoms whose images lie 9.5 Å apart. There, at one mean-value k-point, away from Γ, VASP relaxed ten defect structures with PBEsol, and then, with r²SCAN, the best at each charge that the defect held. A relaxation stops, often at its first step in the second functional, once it is predicted to gain under 4 meV more in the first or 8 meV in the second, and that gain is counted. One that runs out of steps may have up to 50 meV left. The size correction (after Kumagai and Oba) uses a static permittivity of 8.0 to 10.1 by axis.", "Only the nearest neighbours are listed, so longer bonds may be left out.", "In our tests on nine oxides of Zn, Cd or main-group metals, DD-RSH-CAM's gap was always wider than the measured one, by 0.7 eV on average. So this gap may be too wide, and levels may lie nearer one edge or both than is given.", "The remaining notes are on the crystal's structure and ground state.", "The gap of an oxide of Zn, Cd, In or tetravalent Sn in r²SCAN is often half the real one."], "structure": {"cell": {"a": 9.463, "b": 5.531, "c": 5.169}, "sites": [["Zn", "8b", 0.1594, 0.1751, 0], ["Al", "4a", 0, 0.3406, 0.4963], ["O", "8b", 0.1551, 0.1761, 0.6045], ["N", "4a", 0, 0.3548, 0.1405]], "relaxed_in": "r²SCAN", "starting_structure": "a calculated one from the Alexandria database"}, "values": {"host_band_gap_eV": 4.41, "stable_charges": [0, -1], "further_charges_may_be_stable": true, "transition_levels": [{"charges": "0/-1", "above_valence_band_eV": 2.37, "below_conduction_band_eV": 2.04}]}, "ground_state": {"method": "r²SCAN", "program": "our DFT code", "energy_above_hull_meV_per_atom": 10, "magnetic_order": "none"}, "notes_on_the_results": {"notes": ["VASP then ran DD-RSH-CAM on three of the defect's structures and on the perfect cell, with the atoms held. Those are the states that were stable in r²SCAN or might become so, and the hybrid hasn't tested any other charge. The valence-band top is the perfect cell's highest level, moved by r²SCAN's step from its k-point to the true top, and the gap of 4.4 eV is DD-RSH-CAM's by our DFT code. DD-RSH-CAM's share of exact exchange falls from 100% at short range to 24% at long range, which is the inverse of the crystal's electronic permittivity, and is half way between at 0.3 Å.", "As the Fermi level rises through the gap, the defect's charge goes from 0 to −1. (0/−1) lies 2.37 eV above the valence-band top and 2.04 eV below the conduction-band bottom. No positive state was found to be stable in the gap (but no starting structure put a second hole into the first one's distortion).", "Counting from the valence-band top, the study from r²SCAN's energies, in HSE06's gap of 3.3 eV, has (0/−1) at 1.65 eV. That puts (0/−1) 1.66 eV below HSE06's conduction-band bottom. That study's energy at a charge of 0 isn't plain r²SCAN's, whose self-interaction tends to spread a carrier. The trapped hole's energy is taken from its orbital, as calculated in the same structure without that carrier.", "At a charge of −1, it has 3 O at 1.99 to 2.06 Å and 1 N at 2.00 Å, where Zn had 1 N at 1.95 Å and 3 O at 2.01 to 2.04 Å. At a charge of 0, with one unpaired electron and 82% of the atoms' spin on one N, it has 3 O at 1.95 to 1.98 Å and 1 N at 2.32 Å, where Zn had 1 N at 1.95 Å and 3 O at 2.01 to 2.04 Å.", "With self-interaction taken out, the study in r²SCAN traps a hole 1.65 eV from the valence-band top, at a charge of 0. Methods can differ by half an eV or more on such a carrier, even on one structure."]}, "run_times": {"this_property": ["Our DFT code, r²SCAN DFPT permittivity and Born charges with their ground state (12 atoms, 120 k-points, further k-points of its own for the field's response): 18 s on 16 vCPUs (AMD EPYC).", "Our DFT code, RPA@r²SCAN dielectric matrix at one q-point with its ground state (12 atoms, 4 k-points, 1,214 empty bands, 150 eV screening cutoff): 14 s on 16 vCPUs (AMD EPYC).", "Our DFT code, DD-RSH-CAM single point (12 atoms, 105 k-points): 27 s on 16 vCPUs (AMD EPYC).", "Our DFT code, DD-RSH-CAM's screened stand-in single point with band energies (12 atoms, 105 k-points, bands at 4 k-points): 1.7 min on 16 vCPUs (AMD EPYC).", "Our DFT code, r²SCAN single point (12 atoms, 72 k-points): 8 s on 4 vCPUs (AMD EPYC).", "Our DFT code, HSE06 single point with band energies (12 atoms, 105 k-points, bands at 4 k-points): 80 s on 16 vCPUs (AMD EPYC).", "Our DFT code, r²SCAN single point with band energies (12 atoms, 126 k-points, bands at 4 k-points): 25 s on 4 vCPUs (Intel Xeon Platinum 8259CL).", "Our DFT code, r²SCAN DFPT Γ-point phonons, permittivity and Born charges with their ground state (12 atoms, 120 k-points, further k-points of its own for the field's response): 38 s on 16 vCPUs (AMD EPYC).", "pydefect, finite-size charge corrections, 16 runs: 2 to 3 s each on 4 vCPUs, summing to 35 s.", "Its runs, timed or not, include those on the perfect crystal, and the semilocal search for the defect's structures."]}}